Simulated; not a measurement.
{"formula": "La2NiRhSn4", "space_group": "Amm2", "property": "orbital make-up of the electronic states", "method": {"name": "r²SCAN, with Löwdin's projections of the states", "program": "our DFT code", "known_error": "In our tests on 61 crystals, our DFT code and VASP agreed within 0.05 eV on a centre and 1 point on a share nine times in ten, but another choice of orbitals often changes a share by 10 to 60% of itself, and typically moves a centre by 0.1 eV, or by 0.3 for an early metal's d and 0.7 for a metal's p."}, "notes": ["Our DFT code projects the states on free atoms' orbitals, made orthogonal by Löwdin's method, and our own script averages over energy, so counts and shares are approximate.", "A shell's centre is the mean energy of the middle 80% of its filled states, over all its element's atoms, and its marks are the means around their 10% and 90% points. Its count includes its share of the bonds, so a formally empty shell has one too.", "Energies are from the Fermi level, and states are counted down to −12 eV, or −17 for La 5d, Sn 5s and Sn 5p. A shell may have gaps between its marks, so its centre is a mean and needn't be a level. Weight in a distant band can pull a mark far out, and the centre too.", "Densities of states are of both spins, and are converged to about 5%, except beside narrow peaks and in dips. Those at the Fermi level are averaged over about 0.1 eV, so beside a steep edge they take in its tail.", "The rest of the states lies in shells that aren't named, such as most elements' outer s, or in no orbital, as between the atoms. Most metals' empty p shells aren't projected on, so their neighbours' counts and shares take in part of that weight.", "The d shell of La is wide enough to take in part of the neighbours' states, so its weight in the filled states and at the Fermi level can be too high.", "The f shell of La is empty in the free atom, so its count is mixed in from other states, and its weight in the filled states and at the Fermi level depends much on the projection.", "These states are calculated without spin–orbit coupling, which would split Sn 5p."], "values": {"filled_shells": {"La 5d": {"electrons_per_atom": 2.1, "centre_eV": -2.22, "lower_mark_eV": -7.0, "upper_mark_eV": -0.4}, "La 4f": {"electrons_per_atom": 0.2, "centre_eV": -1.52, "lower_mark_eV": -4.6, "upper_mark_eV": -0.2}, "Ni 3d": {"electrons_per_atom": 8.9, "centre_eV": -1.92, "lower_mark_eV": -3.0, "upper_mark_eV": -1.0}, "Rh 4d": {"electrons_per_atom": 8.5, "centre_eV": -2.45, "lower_mark_eV": -4.1, "upper_mark_eV": -1.1}, "Sn 5s": {"electrons_per_atom": 1.3, "centre_eV": -7.76, "lower_mark_eV": -9.5, "upper_mark_eV": -3.9}, "Sn 5p": {"electrons_per_atom": 2.7, "centre_eV": -2.84, "lower_mark_eV": -6.2, "upper_mark_eV": -0.8}}, "states_at_the_fermi_level_per_eV_per_atom": 0.46, "mean_states_per_eV_per_atom_in_ranges_from_the_fermi_level": {"−1.5 to 0 eV": 0.73, "−0.3 to 0 eV": 0.47, "0 to 0.3 eV": 0.45, "0 to 1.5 eV": 0.47}, "shares_at_the_fermi_level_percent": {"La 5d": 30, "Sn 5p": 29, "Ni 3d": 15, "Rh 4d": 12, "La 4f": 5, "Sn 5s": 4, "the rest": 5}, "states_at_the_fermi_level_per_eV_per_atom_of_its_element": {"La 5d": 0.55, "La 4f": 0.092, "Ni 3d": 0.54, "Rh 4d": 0.43, "Sn 5s": 0.038, "Sn 5p": 0.26}}, "structure": {"cell": {"a": 4.587, "b": 4.556, "c": 18.557}, "sites": [["La", "2a", 0, 0, 0], ["La", "2b", 0.5, 0, 0.222], ["Ni", "2a", 0, 0, 0.7915], ["Rh", "2b", 0.5, 0, 0.4293], ["Sn", "2a", 0, 0, 0.3579], ["Sn", "2a", 0, 0, 0.6584], ["Sn", "2b", 0.5, 0, 0.5672], ["Sn", "2b", 0.5, 0, 0.8566]], "relaxed_in": "r²SCAN", "starting_structure": "a calculated one from the Open Quantum Materials Database"}, "ground_state": {"method": "r²SCAN", "program": "our DFT code", "energy_above_hull_meV_per_atom": 0, "magnetic_order": "none"}, "repeats": [{"of": "the analysis of the shells", "report": ["Our own script projected VASP's r²SCAN states of our DFT code's structure on free atoms' orbitals, made orthogonal by Löwdin's method, so counts and shares are approximate.", "Filled states per atom, of the shells that this analysis covers, with their centre, and in brackets their mean energies around the 10% and the 90% mark: La 5d, 2.2 electrons at −2.27 eV (−7.09 to −0.38); La 4f, 0.2 electrons at −1.56 eV (−4.68 to −0.20); Ni 3d, 8.9 electrons at −1.91 eV (−2.97 to −1.00); Rh 4d, 8.4 electrons at −2.45 eV (−4.13 to −1.08); Sn 5s, 1.3 electrons at −7.76 eV (−9.54 to −3.87); Sn 5p, 2.7 electrons at −2.86 eV (−6.31 to −0.77).", "Energies are from the Fermi level, and states are counted down to −12 eV, or −17 for La 5d, Sn 5s and Sn 5p. A shell may have gaps between its marks, and a little weight in a distant band can pull either one far out. The d shell of La is wide enough to take in part of its neighbours' states, so its count can be too high. The f shell of La is empty in the free atom, so what is counted in it is mixed in from other states, and depends much on the projection."]}, {"of": "the analysis of the Fermi level", "report": ["Our own script projected VASP's r²SCAN states of our DFT code's structure on free atoms' orbitals, made orthogonal by Löwdin's method, so counts and shares are approximate.", "States at the Fermi level, per eV and per atom of each element: La 5d 0.550, La 4f 0.095, Ni 3d 0.544, Rh 4d 0.436, Sn 5s 0.039 and Sn 5p 0.261. So the states there are 30% La 5d, 5% La 4f, 15% Ni 3d, 12% Rh 4d, 4% Sn 5s, 28% Sn 5p and 6% in other orbitals. The d shell of La is wide enough to take in part of its neighbours' states, so its share can be too high. The f shell of La is empty in the free atom, so its share depends much on the projection.", "All the states, of both spins, per eV and atom: 0.461 at the Fermi level. Below it they average 0.469 over 0.3 eV and 0.738 over 1.5 eV, and above it 0.454 and 0.464.", "Within 1.5 eV of the Fermi level, and averaged over about 0.1 eV, that density is highest (1.27) at −1.45 eV. It is lowest (0.33) at +0.70 eV."]}], "notes_on_the_results": {"notes": ["Within 1.5 eV of the Fermi level the density of states, per eV and atom and averaged over about 0.1 eV, is highest (1.27) at −1.45 eV. Within 1.5 eV of the Fermi level it is lowest (0.33) at +0.70 eV."]}, "run_times": {"this_property": ["Our DFT code, r²SCAN single point with density of states (8 atoms, 8×8×8 k-mesh, 3,150-point k-mesh for the density of states): 94 s on 16 vCPUs (AMD EPYC)."]}}